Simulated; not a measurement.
{"formula": "Zr2PtZn16", "space_group": "R3m", "property": "electric field gradients and quadrupole couplings", "method": {"name": "r²SCAN", "program": "dft", "known_error": "These runs use's own PAW data, which differ from the ground state's."}, "notes": ["The gradients are for atoms at rest. Vzz is the tensor's principal value of largest size. A coupling is the size of eQVzz/h, for the isotope's tabulated quadrupole moment Q (Stone, IAEA, INDC(NDS)-0833, 2021). A site's number counts its element's sites in the structure's order.", "Spin–orbit coupling is left out, which can move the gradients at and beside Pt. In our tests it moved some heavy elements' by next to nothing, and Bi's in Bi₂Se₃ by over half.", "We haven't compared a gradient at Pt with measurement, so the known error doesn't cover it."], "caution": "Some of these results are doubtful; see the notes after them.", "values": {"sites": {"Zr1": {"Vzz_1e21_V_per_m2": null}, "Zr2": {"Vzz_1e21_V_per_m2": -1.57, "asymmetry": 0.0, "isotope": "91Zr", "quadrupole_coupling_size_MHz": 6.69, "highest_NQR_line_MHz": 2.01}, "Pt": {"Vzz_1e21_V_per_m2": -5.86, "asymmetry": 0.0, "Vzz_axis": "along c (towards a neighbouring Zn)"}, "Zn1": {"Vzz_1e21_V_per_m2": -5.06, "asymmetry": 0.0, "isotope": "67Zn", "quadrupole_coupling_size_MHz": 14.9, "highest_NQR_line_MHz": 4.47}, "Zn2": {"Vzz_1e21_V_per_m2": 2.47, "asymmetry": 0.64, "isotope": "67Zn", "quadrupole_coupling_size_MHz": 7.28, "highest_NQR_line_MHz": 2.05}, "Zn3": {"Vzz_1e21_V_per_m2": -1.67, "asymmetry": 0.62, "isotope": "67Zn", "quadrupole_coupling_size_MHz": 4.92, "highest_NQR_line_MHz": 1.39}, "Zn4": {"Vzz_1e21_V_per_m2": -2.0, "asymmetry": 0.71, "isotope": "67Zn", "quadrupole_coupling_size_MHz": 5.91, "highest_NQR_line_MHz": 1.64}, "Zn5": {"Vzz_1e21_V_per_m2": -2.61, "asymmetry": 0.67, "isotope": "67Zn", "quadrupole_coupling_size_MHz": 7.7, "highest_NQR_line_MHz": 2.15}}}, "structure": {"cell": {"a": 8.703, "c": 12.784}, "sites": [["Zr", "3a", 0, 0, 0.0022], ["Zr", "3a", 0, 0, 0.3333], ["Pt", "3a", 0, 0, 0.5646], ["Zn", "3a", 0, 0, 0.7701], ["Zn", "9b", 0.1627, 0.8373, 0.15], ["Zn", "9b", 0.1669, 0.8331, 0.4998], ["Zn", "9b", 0.1738, 0.8262, 0.8494], ["Zn", "18c", 0.0363, 0.3691, 0.3321]], "relaxed_in": "r²SCAN", "starting_structure": "a calculated one from the Alexandria database"}, "ground_state": {"method": "r²SCAN", "program": "dft", "energy_above_hull_meV_per_atom": 10, "magnetic_order": "none"}, "notes_on_the_results": {"notes": ["In 10²¹ V/m², Vzz comes out as +0.17 (asymmetry 0.00) at Zr1. That isn't given as a value, since it changes much with the k-points.", "By Löwdin's projections in the DFT code, Pt's d orbitals hold 9.33 electrons, and dxy + dx²−y² − (dxz + dyz)/2 − dz² is +0.02, with z along the axis of Vzz. These counts move charge from anions to cations, so they compare only between sites with like neighbours, and to about 0.03 electron. A positive imbalance makes Vzz more positive, but uneven p orbitals, which aren't counted, often outweigh it.", "The gradient at Pt is what is left of large parts that cancel.", "At Zr2, Zn1, Zn2, Zn3, Zn4 and Zn5, a coarser mesh of k-points may change the gradient by up to a quarter, or by 0.04 × 10²¹ V/m² where it is small."]}, "run_times": {"this_property": ["r²SCAN single point with electric field gradients (19 atoms, 864 k-points): 3.3 min on 4 vCPUs (Intel Xeon).", "r²SCAN single point with electric field gradients on a coarser k-mesh as a check (19 atoms, 400 k-points): 47 s on 4 vCPUs (Intel Xeon).", "r²SCAN single point (19 atoms, 400 k-points): 54 s on 16 vCPUs (Intel Xeon).", "Together these used 31 vCPU-minutes."]}}